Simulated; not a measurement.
{"formula": "K2PdO2", "space_group": "Immm", "property": "lattice thermal conductivity", "of": {"temperature_K": 300}, "method": {"name": "the phonons' Boltzmann equation by relaxation times, with three-phonon and isotope scattering, and wave-like tunnelling between branches, on forces from r²SCAN", "program": "The DFT code and phono3py 4.13, with our own scripts for the force constants", "known_error": "In our tests near 300 K, some in PBEsol, crystals that were too anharmonic for this method or had imaginary modes came out at 0.3 to 4 times the measured value."}, "notes": ["The crystal is taken as perfectly ordered, and any mixing of its elements on one kind of site, as in a solid solution, would usually lower the conductivity, and greatly if their masses differ widely.", "Wavevectors q are in the reciprocal axes of the conventional cell.", "The remaining notes are on the crystal's structure and ground state.", "In our tests on compounds of Rh, Ir, Pd, Pt or Au with oxygen or a halogen, the gap in r²SCAN was typically 30 to 50% narrower than HSE06's, which may itself be too wide."], "caution": "Some of these results are doubtful; see the notes after them.", "structure": {"cell": {"a": 3.133, "b": 6.045, "c": 8.5}, "sites": [["K", "4i", 0, 0, 0.3245], ["Pd", "2b", 0, 0.5, 0.5], ["O", "4g", 0, 0.2208, 0]], "relaxed_in": "r²SCAN", "starting_structure": "a calculated one from the Materials Project"}, "values": {"conductivity_W_per_m_K": null}, "ground_state": {"method": "r²SCAN", "program": "dft", "energy_above_hull_meV_per_atom": 0, "magnetic_order": "none"}, "notes_on_the_results": {"notes": ["The conductivity isn't settled, since the fitted force constants give imaginary phonons, among them one of 5i cm⁻¹ at q = (0, 0, 1/3) (in the Brillouin zone of Immm), moving the atoms mostly along b, with 45% of its kinetic energy on Pd, 37% on K and 18% on O, which may be the fit's error or a real instability.", "With the imaginary modes simply left out, phono3py gives 6.3 W/(m K) at 300 K, as a mean over directions, with principal values from 2.1 to 13. That is by relaxation times and tunnelling, and without four-phonon scattering. It may be far off, and counts as no value. In our test in DFT, five real crystals with modes of up to 110i cm⁻¹ came out at 0.3 to 1.9 times their measured conductivities.", "A separate calculation of its harmonic spectrum, by frozen waves, found no imaginary mode at its own wavevectors."]}, "run_times": {"this_property": ["Drawing of randomly displaced supercells: 1 s on 4 vCPUs (Intel Xeon).", "r²SCAN single point, 138 runs: from 12 s (20 atoms, 18 k-points) to 30 s (30 atoms, 18 k-points) on 4 vCPUs (AMD EPYC), summing to 44 min.", "r²SCAN single point, 4 runs (30 atoms): from 17 s (45 k-points) to 24 s (36 k-points) on 16 vCPUs, summing to 79 s.", "r²SCAN DFPT permittivity and Born charges with their ground state (5 atoms, 288 k-points, further k-points of its own for the field's response): 6 s on 16 vCPUs (AMD EPYC).", "phono3py, harmonic phonons, after a fit of force constants to given forces (5 atoms, 2,926 q-points): 13 s on 16 vCPUs (Intel Xeon).", "phono3py, phonon Boltzmann transport by relaxation times with three-phonon scattering, after a fit of force constants to given forces (5 atoms, 2,926 q-points): 3.8 min on 16 vCPUs (AMD EPYC).", "Together these used 4.4 vCPU-hours."]}}